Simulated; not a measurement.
{"formula": "Rh2CuSn", "space_group": "Fm-3m", "property": "relaxed structure and ground state", "method": {"name": "PBEsol", "program": "dft", "in_general": "The crystal is relaxed with density functional theory in a plane-wave PAW code, using PBEsol, a GGA functional, with spin. DFT starts from a learned potential's guess (PET-MAD or PET-OMat) where that lies near the starting structure, and from the starting structure too where the guess goes far. A few collinear magnetic orders are tried wherever a moment survives, and the relaxation keeps the starting symmetry unless such an order lowers it. All this is at 0 K, for perfectly ordered crystals, without zero-point energy, spin–orbit coupling, a Hubbard U or long-range dispersion forces."}, "structure": {"cell": {"a": 6.127}, "sites": [["Rh", "8c", 0.25, 0.25, 0.25], ["Cu", "4a", 0, 0, 0], ["Sn", "4b", 0.5, 0.5, 0.5]], "relaxed_in": "PBEsol", "starting_structure": "a measured one from the Crystallography Open Database", "before_relaxation": {"space_group": "Fm-3m", "cell": {"a": 6.146}, "sites": [["Rh", "8c", 0.25, 0.25, 0.25], ["Cu", "4a", 0, 0, 0], ["Sn", "4b", 0.5, 0.5, 0.5]]}}, "values": {"volume_Å3_per_atom": 14.38, "density_g_per_cm3": 11.21, "formation_energy_eV_per_atom": -0.35, "band_gap_eV": 0.0, "magnetic_order": "none"}, "measured": ["Measured at an unlisted temperature: a = 6.146 Å (Suits, Solid State Communications 18, 423, 1976; COD 1525353). The relaxed volume is 0.9% smaller."], "notes_on_the_results": {"notes": ["Relaxed Rh₂CuSn: space group Fm-3m, 4 atoms in the primitive cell, 14.38 Å³ per atom, 11.21 g/cm³", "Neighbours: Rh has 4 Sn at 2.65 Å, 4 Cu at 2.65 Å and 6 Rh at 3.06 Å. Cu has 8 Rh at 2.65 Å and 6 Sn at 3.06 Å. Sn has 8 Rh at 2.65 Å and 6 Cu at 3.06 Å.", "Formation energy: −0.350 eV per atom, from fcc Rh (space group Fm-3m), fcc Cu (space group Fm-3m) and white Sn (space group I4_1/amd; PBEsol puts this form 26 meV per atom lower than grey Sn).", "Magnetism: no moments. No lower state came from starting with parallel spins.", "Band gap (PBEsol): none, so it is a metal. The density of states at the Fermi level, averaged over about 0.1 eV, is 0.40 per eV per atom."]}, "run_times": {"this_calculation": ["PBEsol single point, 4 runs (4 atoms): from 4 s (6×6×6 k-mesh, spin-polarised) to 5 s (8×8×8 k-mesh, spin-polarised, light settings) on 4 vCPUs (Intel Xeon), summing to 17 s.", "PBEsol relaxation, 2 runs (4 atoms, 4 steps): 5 s (9×9×9 k-mesh) and 11 s (15×15×15 k-mesh) on 4 vCPUs (Intel Xeon).", "PBEsol single point with band energies (4 atoms, 9×9×9 k-mesh, bands at 132 k-points): 5 s on 4 vCPUs (Intel Xeon).", "Together these used 2.5 vCPU-minutes."]}}